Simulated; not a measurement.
{"material": "amorphous Ga₀.₉Sn₀.₁O₁.₅₅ on GaN", "family": "amorphous insulators on GaN and silicon carbide", "design": {"channel": "GaN", "host": "Ga", "guest": "Sn", "share": 0.1, "nitrogen": 0}, "what": "one periodic stack of amorphous Ga₀.₉Sn₀.₁O₁.₅₅ and GaN(0001), with two interfaces", "formula": "Ga166Sn5H18N120O88", "method": "Quenched from the melt with the learned potential PET-MAD, and partly relaxed in r²SCAN with the channel's inner planes held. The barriers use this stack's line-up, HSE06 edges for the channel, and dielectric-dependent PBE0 edges for the vibrating glass. The channel is two mirrored halves, whose backs are capped with hydrogen and face each other across a gap.", "check_against_measurements": {"summary": "Barriers for holes were compared with 18 photoemission values from three groups, mostly of simple oxides on GaN. A change of insulator within one group's values was 0.63 eV off, against 1.03 eV for predicting no change, but among the metal oxides alone it was hardly better than predicting no change. Barriers for electrons failed the same check (1.6 eV off, no better than no change), and oxynitrides, the interface's own dipole and the other properties are unchecked.", "properties": {"barrier for holes": {"bar": "missed, with an error in a change of 0.63 eV, where 0.5 was allowed and predicting no change gives 1.03", "least_change_taken_as_resolved": "0.65 eV"}}, "failed": {"barrier for electrons": "an error in a change of 1.63 eV, against a bar of 0.50 and 1.60 for predicting no change"}}, "known_limit": "Against 12 measured cases on GaN and SiC, ten of this method's conduction edges were within about 0.8 eV, as often high as low. MgO's was about 3 eV too low, and that of an oxide of Al and Ti 1.5 eV too high. So a change in the barrier for electrons between insulators was no better than predicting none.", "caveats": ["By our own rule, a cell is partly crystallised if its cations' strongest Bragg peak is over half a perfect crystal's. Glassy ones have 0.15 to 0.4 of it, and some lie between.", "The hybrid's gaps of these glasses can miss those of real films by about 2 eV either way. Silica's is 9.9 eV against a measured 8.9 (Afanas'ev and Stesmans, 2000), and MgO's barriers on GaN are 2.3 eV for holes and 0.1 for electrons, against a measured 1.2 and 2.8 (Supardan and colleagues, 2019)."], "against_photoemission": "This very pair wasn't compared. In the check's Ga₂O₃ on GaN, the insulator's conduction edge over the channel's valence edge is 0.38 eV below one group's measured value, and the barrier for holes is within 0.1 eV of one group's measured value. This design may miss by another amount.", "quench_ps": 14.1, "partly_crystallised": false, "strongest_bragg_peak_of_the_cations": 0.16, "barriers_ev": {"electrons": 0.367, "holes": 0.817}, "r2scan_gap_at_one_k_point_ev": 2.221, "largest_force_left_ev_angstrom": 0.058, "structure_from_learned_potential": {"lattice_angstrom": [[9.567, 5.524, 0.0], [-9.567, 5.524, 0.0], [0.0, 0.0, 47.817]], "sites_fractional": [["Ga", 1.0, 0.4987, 0.5855], ["Ga", 0.167, 0.8305, 0.5846], ["Ga", 0.0051, 0.0011, 0.5856], ["Ga", 0.1704, 0.3281, 0.5897], ["Ga", 0.3288, 0.6608, 0.587], ["Ga", 0.3344, 0.1617, 0.5865], ["Ga", 0.4998, 0.503, 0.5871], ["Ga", 0.6719, 0.8359, 0.5859], ["Ga", 0.5009, 0.9976, 0.5878], ["Ga", 0.6674, 0.3336, 0.5878], ["Ga", 0.8339, 0.6654, 0.5858], ["Ga", 0.8331, 0.1666, 0.5858], ["N", 0.1659, 0.6627, 0.5723], ["N", 0.3366, 0.996, 0.5726], ["N", 0.1701, 0.1656, 0.5729], ["N", 0.3321, 0.4957, 0.5738], ["N", 0.5001, 0.83, 0.5745], ["N", 0.5013, 0.3349, 0.5748], ["N", 0.6673, 0.6674, 0.5729], ["N", 0.8378, 0.0025, 0.5728], ["N", 0.6635, 0.1662, 0.5735], ["N", 0.8323, 0.4981, 0.573], ["N", 0.9997, 0.8311, 0.5727], ["N", 0.0043, 0.3321, 0.5744], ["Ga", 0.1668, 0.6659, 0.532], ["Ga", 0.3343, 0.9998, 0.5323], ["Ga", 0.1673, 0.1672, 0.5326], ["Ga", 0.3327, 0.4988, 0.533], ["Ga", 0.4997, 0.8329, 0.533], ["Ga", 0.5003, 0.3337, 0.5332], ["Ga", 0.6664, 0.6666, 0.5323], ["Ga", 0.8341, 0.0005, 0.5322], ["Ga", 0.6656, 0.1666, 0.5327], ["Ga", 0.8329, 0.4995, 0.5323], ["Ga", 0.9998, 0.8331, 0.5321], ["Ga", 0.0016, 0.3331, 0.5331], ["N", 0.0, 0.5, 0.5191], ["N", 0.1667, 0.8333, 0.5191], ["N", 0.0, 0.0, 0.5191], ["N", 0.1667, 0.3333, 0.5191], ["N", 0.3333, 0.6667, 0.5191], ["N", 0.3333, 0.1667, 0.5191], ["N", 0.5, 0.5, 0.5191], ["N", 0.6667, 0.8333, 0.5191], ["N", 0.5, 0.0, 0.5191], ["N", 0.6667, 0.3333, 0.5191], ["N", 0.8333, 0.6667, 0.5191], ["N", 0.8333, 0.1667, 0.5191], ["Ga", 0.0, 0.5, 0.4781], ["Ga", 0.1667, 0.8333, 0.4781], ["Ga", 0.0, 0.0, 0.4781], ["Ga", 0.1667, 0.3333, 0.4781], ["Ga", 0.3333, 0.6667, 0.4781], ["Ga", 0.3333, 0.1667, 0.4781], ["Ga", 0.5, 0.5, 0.4781], ["Ga", 0.6667, 0.8333, 0.4781], ["Ga", 0.5, 0.0, 0.4781], ["Ga", 0.6667, 0.3333, 0.4781], ["Ga", 0.8333, 0.6667, 0.4781], ["Ga", 0.8333, 0.1667, 0.4781], ["N", 0.1667, 0.6667, 0.4648], ["N", 0.3333, 1.0, 0.4648], ["N", 0.1667, 0.1667, 0.4648], ["N", 0.3333, 0.5, 0.4648], ["N", 0.5, 0.8333, 0.4648], ["N", 0.5, 0.3333, 0.4648], ["N", 0.6667, 0.6667, 0.4648], ["N", 0.8333, 1.0, 0.4648], ["N", 0.6667, 0.1667, 0.4648], ["N", 0.8333, 0.5, 0.4648], ["N", 0.0, 0.8333, 0.4648], ["N", 1.0, 0.3333, 0.4648], ["Ga", 0.1667, 0.6667, 0.4238], ["Ga", 0.3333, 1.0, 0.4238], ["Ga", 0.1667, 0.1667, 0.4238], ["Ga", 0.3333, 0.5, 0.4238], ["Ga", 0.5, 0.8333, 0.4238], ["Ga", 0.5, 0.3333, 0.4238], ["Ga", 0.6667, 0.6667, 0.4238], ["Ga", 0.8333, 1.0, 0.4238], ["Ga", 0.6667, 0.1667, 0.4238], ["Ga", 0.8333, 0.5, 0.4238], ["Ga", 0.0, 0.8333, 0.4238], ["Ga", 1.0, 0.3333, 0.4238], ["N", 0.0, 0.5, 0.4104], ["N", 0.1667, 0.8333, 0.4104], ["N", 0.0, 0.0, 0.4104], ["N", 0.1667, 0.3333, 0.4104], ["N", 0.3333, 0.6667, 0.4104], ["N", 0.3333, 0.1667, 0.4104], ["N", 0.5, 0.5, 0.4104], ["N", 0.6667, 0.8333, 0.4104], ["N", 0.5, 0.0, 0.4104], ["N", 0.6667, 0.3333, 0.4104], ["N", 0.8333, 0.6667, 0.4104], ["N", 0.8333, 0.1667, 0.4104], ["Ga", 0.0, 0.5, 0.3695], ["Ga", 0.1667, 0.8333, 0.3695], ["Ga", 0.0, 0.0, 0.3695], ["Ga", 0.1667, 0.3333, 0.3695], ["Ga", 0.3333, 0.6667, 0.3695], ["Ga", 0.3333, 0.1667, 0.3695], ["Ga", 0.5, 0.5, 0.3695], ["Ga", 0.6667, 0.8333, 0.3695], ["Ga", 0.5, 0.0, 0.3695], ["Ga", 0.6667, 0.3333, 0.3695], ["Ga", 0.8333, 0.6667, 0.3695], ["Ga", 0.8333, 0.1667, 0.3695], ["N", 0.1667, 0.6667, 0.3561], ["N", 0.3333, 1.0, 0.3561], ["N", 0.1667, 0.1667, 0.3561], ["N", 0.3333, 0.5, 0.3561], ["N", 0.5, 0.8333, 0.3561], ["N", 0.5, 0.3333, 0.3561], ["N", 0.6667, 0.6667, 0.3561], ["N", 0.8333, 1.0, 0.3561], ["N", 0.6667, 0.1667, 0.3561], ["N", 0.8333, 0.5, 0.3561], ["N", 0.0, 0.8333, 0.3561], ["N", 1.0, 0.3333, 0.3561], ["H", 0.3333, 1.0, 0.3348], ["H", 0.1667, 0.1667, 0.3348], ["H", 0.3333, 0.5, 0.3348], ["H", 0.5, 0.8333, 0.3348], ["H", 0.6667, 0.6667, 0.3348], ["H", 0.6667, 0.1667, 0.3348], ["H", 0.8333, 0.5, 0.3348], ["H", 0.0, 0.8333, 0.3348], ["H", 1.0, 0.3333, 0.3348], ["Ga", 0.0033, 0.5014, 0.9999], ["Ga", 0.1685, 0.8322, 0.9986], ["Ga", 0.9979, 0.0003, 0.0004], ["Ga", 0.1606, 0.3308, 0.9983], ["Ga", 0.3347, 0.6638, 0.0007], ["Ga", 0.3291, 0.1696, 1.0], ["Ga", 0.4994, 0.5014, 0.0009], ["Ga", 0.6686, 0.8394, 0.9995], ["Ga", 0.4966, 0.9984, 0.001], ["Ga", 0.6601, 0.3257, 0.9978], ["Ga", 0.8327, 0.6656, 0.0063], ["Ga", 0.8345, 0.1691, 0.0023], ["N", 0.1697, 0.6676, 0.0138], ["N", 0.3312, 0.0034, 0.0132], ["N", 0.1627, 0.1669, 0.0139], ["N", 0.33, 0.4952, 0.013], ["N", 0.5009, 0.8331, 0.0139], ["N", 0.501, 0.3352, 0.0131], ["N", 0.6671, 0.6709, 0.0133], ["N", 0.8315, 0.9996, 0.0142], ["N", 0.6639, 0.1661, 0.0135], ["N", 0.8277, 0.495, 0.0122], ["N", 0.0008, 0.8323, 0.013], ["N", 0.0003, 0.3346, 0.0146], ["Ga", 0.1673, 0.667, 0.0541], ["Ga", 0.3329, 0.0007, 0.0539], ["Ga", 0.1665, 0.1676, 0.0541], ["Ga", 0.3317, 0.4986, 0.054], ["Ga", 0.5002, 0.8334, 0.0544], ["Ga", 0.5003, 0.3331, 0.0539], ["Ga", 0.6654, 0.6676, 0.0549], ["Ga", 0.8331, 0.9997, 0.0546], ["Ga", 0.6661, 0.1667, 0.0543], ["Ga", 0.8325, 0.4971, 0.0543], ["Ga", 0.0024, 0.8351, 0.0546], ["Ga", 0.0011, 0.3337, 0.0546], ["N", 0.0, 0.5, 0.0677], ["N", 0.1667, 0.8333, 0.0677], ["N", 0.0, 0.0, 0.0677], ["N", 0.1667, 0.3333, 0.0677], ["N", 0.3333, 0.6667, 0.0677], ["N", 0.3333, 0.1667, 0.0677], ["N", 0.5, 0.5, 0.0677], ["N", 0.6667, 0.8333, 0.0677], ["N", 0.5, 0.0, 0.0677], ["N", 0.6667, 0.3333, 0.0677], ["N", 0.8333, 0.6667, 0.0677], ["N", 0.8333, 0.1667, 0.0677], ["Ga", 0.0, 0.5, 0.1086], ["Ga", 0.1667, 0.8333, 0.1086], ["Ga", 0.0, 0.0, 0.1086], ["Ga", 0.1667, 0.3333, 0.1086], ["Ga", 0.3333, 0.6667, 0.1086], ["Ga", 0.3333, 0.1667, 0.1086], ["Ga", 0.5, 0.5, 0.1086], ["Ga", 0.6667, 0.8333, 0.1086], ["Ga", 0.5, 0.0, 0.1086], ["Ga", 0.6667, 0.3333, 0.1086], ["Ga", 0.8333, 0.6667, 0.1086], ["Ga", 0.8333, 0.1667, 0.1086], ["N", 0.1667, 0.6667, 0.122], ["N", 0.3333, 1.0, 0.122], ["N", 0.1667, 0.1667, 0.122], ["N", 0.3333, 0.5, 0.122], ["N", 0.5, 0.8333, 0.122], ["N", 0.5, 0.3333, 0.122], ["N", 0.6667, 0.6667, 0.122], ["N", 0.8333, 1.0, 0.122], ["N", 0.6667, 0.1667, 0.122], ["N", 0.8333, 0.5, 0.122], ["N", 0.0, 0.8333, 0.122], ["N", 1.0, 0.3333, 0.122], ["Ga", 0.1667, 0.6667, 0.1629], ["Ga", 0.3333, 1.0, 0.1629], ["Ga", 0.1667, 0.1667, 0.1629], ["Ga", 0.3333, 0.5, 0.1629], ["Ga", 0.5, 0.8333, 0.1629], ["Ga", 0.5, 0.3333, 0.1629], ["Ga", 0.6667, 0.6667, 0.1629], ["Ga", 0.8333, 1.0, 0.1629], ["Ga", 0.6667, 0.1667, 0.1629], ["Ga", 0.8333, 0.5, 0.1629], ["Ga", 0.0, 0.8333, 0.1629], ["Ga", 1.0, 0.3333, 0.1629], ["N", 0.0, 0.5, 0.1763], ["N", 0.1667, 0.8333, 0.1763], ["N", 0.0, 0.0, 0.1763], ["N", 0.1667, 0.3333, 0.1763], ["N", 0.3333, 0.6667, 0.1763], ["N", 0.3333, 0.1667, 0.1763], ["N", 0.5, 0.5, 0.1763], ["N", 0.6667, 0.8333, 0.1763], ["N", 0.5, 0.0, 0.1763], ["N", 0.6667, 0.3333, 0.1763], ["N", 0.8333, 0.6667, 0.1763], ["N", 0.8333, 0.1667, 0.1763], ["Ga", 0.0, 0.5, 0.2173], ["Ga", 0.1667, 0.8333, 0.2173], ["Ga", 0.0, 0.0, 0.2173], ["Ga", 0.1667, 0.3333, 0.2173], ["Ga", 0.3333, 0.6667, 0.2173], ["Ga", 0.3333, 0.1667, 0.2173], ["Ga", 0.5, 0.5, 0.2173], ["Ga", 0.6667, 0.8333, 0.2173], ["Ga", 0.5, 0.0, 0.2173], ["Ga", 0.6667, 0.3333, 0.2173], ["Ga", 0.8333, 0.6667, 0.2173], ["Ga", 0.8333, 0.1667, 0.2173], ["N", 0.1667, 0.6667, 0.2306], ["N", 0.3333, 1.0, 0.2306], ["N", 0.1667, 0.1667, 0.2306], ["N", 0.3333, 0.5, 0.2306], ["N", 0.5, 0.8333, 0.2306], ["N", 0.5, 0.3333, 0.2306], ["N", 0.6667, 0.6667, 0.2306], ["N", 0.8333, 1.0, 0.2306], ["N", 0.6667, 0.1667, 0.2306], ["N", 0.8333, 0.5, 0.2306], ["N", 0.0, 0.8333, 0.2306], ["N", 1.0, 0.3333, 0.2306], ["H", 0.3333, 1.0, 0.252], ["H", 0.1667, 0.1667, 0.252], ["H", 0.3333, 0.5, 0.252], ["H", 0.5, 0.8333, 0.252], ["H", 0.6667, 0.6667, 0.252], ["H", 0.6667, 0.1667, 0.252], ["H", 0.8333, 0.5, 0.252], ["H", 0.0, 0.8333, 0.252], ["H", 1.0, 0.3333, 0.252], ["O", 0.6109, 0.6738, 0.7182], ["Ga", 0.3237, 0.8111, 0.9478], ["O", 0.0781, 0.9032, 0.7763], ["O", 0.9071, 0.355, 0.9118], ["O", 0.214, 0.3598, 0.8346], ["Ga", 0.0293, 0.0465, 0.7788], ["Ga", 0.7079, 0.4822, 0.7765], ["O", 0.1734, 0.8113, 0.6225], ["Ga", 0.179, 0.1054, 0.645], ["O", 0.8734, 0.4548, 0.7761], ["O", 0.0662, 0.9781, 0.8731], ["Ga", 0.7825, 0.0681, 0.7102], ["Sn", 0.8417, 0.3239, 0.6474], ["Ga", 0.6743, 0.2765, 0.7126], ["O", 0.1473, 0.1822, 0.7558], ["O", 0.3372, 0.2253, 0.8623], ["O", 0.6836, 0.0675, 0.9183], ["Ga", 0.1194, 0.9216, 0.8153], ["Ga", 0.7644, 0.5224, 0.8564], ["Ga", 0.3411, 0.0514, 0.7027], ["O", 0.3169, 0.2145, 0.9631], ["Ga", 0.6634, 0.51, 0.6414], ["Ga", 0.4287, 0.6184, 0.6481], ["O", 0.6738, 0.1588, 0.8085], ["O", 0.96, 0.116, 0.9196], ["O", 0.6211, 0.0518, 0.8635], ["O", 0.2228, 0.1691, 0.9107], ["O", 0.2303, 0.8745, 0.7196], ["O", 0.1245, 0.1699, 0.6755], ["O", 0.3726, 0.0646, 0.7623], ["O", 0.5256, 0.1174, 0.7008], ["Ga", 0.4766, 0.1121, 0.7968], ["O", 0.4052, 0.4328, 0.7359], ["O", 0.5489, 0.3009, 0.7812], ["Sn", 0.8253, 0.3557, 0.8161], ["O", 0.0827, 0.0797, 0.8158], ["O", 0.0303, 0.3867, 0.6675], ["O", 0.4829, 0.9784, 0.9625], ["O", 0.1548, 0.7749, 0.8249], ["Ga", 0.3254, 0.9409, 0.6439], ["Ga", 0.2665, 0.2227, 0.8259], ["Ga", 0.1287, 0.6521, 0.6443], ["Ga", 0.2129, 0.891, 0.7569], ["O", 0.2482, 0.0072, 0.6691], ["O", 0.0013, 0.494, 0.963], ["O", 0.807, 0.3784, 0.6847], ["O", 0.7528, 0.0927, 0.6736], ["Ga", 0.2635, 0.0611, 0.885], ["O", 0.8645, 0.8291, 0.6763], ["O", 0.6787, 0.8441, 0.9594], ["Ga", 0.1255, 0.7223, 0.8622], ["Ga", 0.9757, 0.34, 0.9451], ["O", 0.8382, 0.929, 0.775], ["O", 0.7469, 0.4851, 0.8181], ["Ga", 0.525, 0.6766, 0.9436], ["O", 0.8164, 0.6696, 0.6247], ["O", 0.3514, 0.6352, 0.8118], ["O", 0.5081, 0.3936, 0.9095], ["O", 0.6048, 0.2837, 0.959], ["Ga", 0.4822, 0.3478, 0.9453], ["O", 0.8, 0.1631, 0.6234], ["O", 0.5185, 0.5326, 0.6264], ["O", 0.297, 0.6241, 0.6248], ["Ga", 0.514, 0.7622, 0.706], ["O", 0.7691, 0.3544, 0.8602], ["O", 0.7101, 0.6532, 0.7757], ["Ga", 0.2943, 0.7564, 0.8058], ["Ga", 0.1854, 0.708, 0.702], ["O", 0.8315, 0.1727, 0.9641], ["O", 0.5197, 0.6684, 0.906], ["O", 0.1843, 0.2901, 0.6268], ["O", 0.5246, 0.5232, 0.9623], ["Ga", 0.1287, 0.1568, 0.9435], ["O", 0.9413, 0.6668, 0.8714], ["O", 0.3572, 0.7877, 0.9122], ["Ga", 0.1757, 0.349, 0.6635], ["O", 0.1286, 0.316, 0.9594], ["O", 0.1811, 0.8244, 0.9614], ["O", 0.8175, 0.2378, 0.7259], ["O", 0.4658, 0.7835, 0.8651], ["O", 0.4976, 0.9793, 0.6279], ["O", 0.9869, 0.0066, 0.9629], ["O", 0.951, 0.2123, 0.8662], ["Ga", 0.6238, 0.7641, 0.8695], ["O", 0.9191, 0.8104, 0.8251], ["O", 0.6796, 0.8535, 0.8283], ["Sn", 0.3663, 0.2551, 0.7584], ["Ga", 0.5676, 0.1229, 0.9371], ["Ga", 0.1135, 0.1609, 0.7154], ["Ga", 0.4498, 0.9351, 0.8851], ["Ga", 0.9704, 0.3803, 0.7052], ["O", 0.3482, 0.487, 0.6752], ["O", 0.283, 0.7697, 0.6678], ["O", 0.0542, 0.5498, 0.7244], ["O", 0.6865, 0.3624, 0.6275], ["O", 0.696, 0.6432, 0.8614], ["O", 0.2545, 0.439, 0.8892], ["O", 0.3424, 0.3449, 0.7939], ["Ga", 0.2598, 0.4565, 0.8008], ["Ga", 0.7695, 0.7897, 0.8039], ["O", 0.3319, 0.6649, 0.7186], ["O", 0.8871, 0.719, 0.7271], ["O", 0.6424, 0.4046, 0.7324], ["O", 0.9865, 0.5011, 0.6244], ["O", 0.3718, 0.6789, 0.9623], ["Ga", 0.6437, 0.9656, 0.6472], ["Ga", 0.5674, 0.4948, 0.7124], ["O", 0.5414, 0.7877, 0.6676], ["O", 0.2673, 0.9016, 0.874], ["O", 0.6784, 0.5323, 0.6793], ["O", 0.3156, 0.0814, 0.8168], ["Ga", 0.2662, 0.4831, 0.7325], ["Ga", 0.1072, 0.4029, 0.8575], ["Ga", 0.8793, 0.6826, 0.6895], ["O", 0.295, 0.1727, 0.7185], ["O", 0.1967, 0.7283, 0.7717], ["Ga", 0.8955, 0.8067, 0.8636], ["O", 0.1671, 0.5881, 0.8714], ["O", 0.3253, 0.1187, 0.6234], ["O", 0.8049, 0.895, 0.8816], ["Ga", 0.3475, 0.3424, 0.8912], ["O", 0.7062, 0.8667, 0.6244], ["O", 0.118, 0.3376, 0.7139], ["Ga", 0.9721, 0.0711, 0.8832], ["Ga", 0.8042, 0.0198, 0.9421], ["Ga", 0.0574, 0.5444, 0.7634], ["O", 0.0129, 0.9861, 0.6243], ["Sn", 0.7831, 0.2125, 0.8853], ["Ga", 0.8509, 0.8435, 0.6401], ["O", 0.0201, 0.4278, 0.8249], ["Ga", 0.615, 0.9792, 0.8271], ["Sn", 0.7885, 0.8204, 0.7375], ["O", 0.0225, 0.6564, 0.6767], ["O", 0.9219, 0.0257, 0.7209], ["Ga", 0.3402, 0.6361, 0.8899], ["O", 0.4541, 0.9316, 0.8068], ["O", 0.6499, 0.9082, 0.7273], ["O", 0.4505, 0.0843, 0.9066], ["O", 0.1718, 0.463, 0.7672]]}, "structure_after_r2scan": {"lattice_angstrom": [[9.567, 5.524, 0.0], [-9.567, 5.524, 0.0], [0.0, 0.0, 47.817]], "sites_fractional": [["Ga", 0.0004, 0.5003, 0.5858], ["Ga", 0.1674, 0.832, 0.5846], ["Ga", 0.0053, 0.0024, 0.5856], ["Ga", 0.1707, 0.3294, 0.5895], ["Ga", 0.3292, 0.6619, 0.587], ["Ga", 0.3343, 0.163, 0.5864], ["Ga", 0.5001, 0.5045, 0.5872], ["Ga", 0.6719, 0.8373, 0.5858], ["Ga", 0.5007, 0.9987, 0.5878], ["Ga", 0.6674, 0.3347, 0.5879], ["Ga", 0.834, 0.6664, 0.5858], ["Ga", 0.8338, 0.1684, 0.5858], ["N", 0.1663, 0.664, 0.5723], ["N", 0.3369, 0.9974, 0.5725], ["N", 0.1701, 0.1667, 0.5728], ["N", 0.3326, 0.497, 0.5737], ["N", 0.5004, 0.8315, 0.5744], ["N", 0.5015, 0.3362, 0.5748], ["N", 0.6678, 0.6689, 0.5729], ["N", 0.8382, 0.004, 0.5727], ["N", 0.6637, 0.1674, 0.5735], ["N", 0.8326, 0.4992, 0.5731], ["N", 1.0, 0.8322, 0.5727], ["N", 0.0048, 0.3339, 0.5743], ["Ga", 0.1668, 0.6661, 0.5321], ["Ga", 0.3344, 1.0, 0.5323], ["Ga", 0.1672, 0.1673, 0.5325], ["Ga", 0.3328, 0.499, 0.533], ["Ga", 0.4997, 0.8331, 0.533], ["Ga", 0.5005, 0.334, 0.5332], ["Ga", 0.6665, 0.6668, 0.5324], ["Ga", 0.8343, 0.0008, 0.5322], ["Ga", 0.6655, 0.1668, 0.5327], ["Ga", 0.833, 0.4997, 0.5324], ["Ga", 0.9998, 0.8332, 0.5322], ["Ga", 0.0017, 0.3335, 0.5331], ["N", 0.0, 0.5, 0.5191], ["N", 0.1667, 0.8333, 0.5191], ["N", 0.0, 0.0, 0.5191], ["N", 0.1667, 0.3333, 0.5191], ["N", 0.3333, 0.6667, 0.5191], ["N", 0.3333, 0.1667, 0.5191], ["N", 0.5, 0.5, 0.5191], ["N", 0.6667, 0.8333, 0.5191], ["N", 0.5, 0.0, 0.5191], ["N", 0.6667, 0.3333, 0.5191], ["N", 0.8333, 0.6667, 0.5191], ["N", 0.8333, 0.1667, 0.5191], ["Ga", 0.0, 0.5, 0.4781], ["Ga", 0.1667, 0.8333, 0.4781], ["Ga", 0.0, 0.0, 0.4781], ["Ga", 0.1667, 0.3333, 0.4781], ["Ga", 0.3333, 0.6667, 0.4781], ["Ga", 0.3333, 0.1667, 0.4781], ["Ga", 0.5, 0.5, 0.4781], ["Ga", 0.6667, 0.8333, 0.4781], ["Ga", 0.5, 0.0, 0.4781], ["Ga", 0.6667, 0.3333, 0.4781], ["Ga", 0.8333, 0.6667, 0.4781], ["Ga", 0.8333, 0.1667, 0.4781], ["N", 0.1667, 0.6667, 0.4648], ["N", 0.3333, 1.0, 0.4648], ["N", 0.1667, 0.1667, 0.4648], ["N", 0.3333, 0.5, 0.4648], ["N", 0.5, 0.8333, 0.4648], ["N", 0.5, 0.3333, 0.4648], ["N", 0.6667, 0.6667, 0.4648], ["N", 0.8333, 1.0, 0.4648], ["N", 0.6667, 0.1667, 0.4648], ["N", 0.8333, 0.5, 0.4648], ["N", 0.0, 0.8333, 0.4648], ["N", 1.0, 0.3333, 0.4648], ["Ga", 0.1667, 0.6667, 0.4238], ["Ga", 0.3333, 1.0, 0.4238], ["Ga", 0.1667, 0.1667, 0.4238], ["Ga", 0.3333, 0.5, 0.4238], ["Ga", 0.5, 0.8333, 0.4238], ["Ga", 0.5, 0.3333, 0.4238], ["Ga", 0.6667, 0.6667, 0.4238], ["Ga", 0.8333, 1.0, 0.4238], ["Ga", 0.6667, 0.1667, 0.4238], ["Ga", 0.8333, 0.5, 0.4238], ["Ga", 0.0, 0.8333, 0.4238], ["Ga", 1.0, 0.3333, 0.4238], ["N", 0.0, 0.5, 0.4104], ["N", 0.1667, 0.8333, 0.4104], ["N", 0.0, 0.0, 0.4104], ["N", 0.1667, 0.3333, 0.4104], ["N", 0.3333, 0.6667, 0.4104], ["N", 0.3333, 0.1667, 0.4104], ["N", 0.5, 0.5, 0.4104], ["N", 0.6667, 0.8333, 0.4104], ["N", 0.5, 0.0, 0.4104], ["N", 0.6667, 0.3333, 0.4104], ["N", 0.8333, 0.6667, 0.4104], ["N", 0.8333, 0.1667, 0.4104], ["Ga", 0.0, 0.5, 0.3695], ["Ga", 0.1667, 0.8333, 0.3695], ["Ga", 0.0, 0.0, 0.3695], ["Ga", 0.1667, 0.3333, 0.3695], ["Ga", 0.3333, 0.6667, 0.3695], ["Ga", 0.3333, 0.1667, 0.3695], ["Ga", 0.5, 0.5, 0.3695], ["Ga", 0.6667, 0.8333, 0.3695], ["Ga", 0.5, 0.0, 0.3695], ["Ga", 0.6667, 0.3333, 0.3695], ["Ga", 0.8333, 0.6667, 0.3695], ["Ga", 0.8333, 0.1667, 0.3695], ["N", 0.1667, 0.6667, 0.3561], ["N", 0.3333, 1.0, 0.3561], ["N", 0.1667, 0.1667, 0.3561], ["N", 0.3333, 0.5, 0.3561], ["N", 0.5, 0.8333, 0.3561], ["N", 0.5, 0.3333, 0.3561], ["N", 0.6667, 0.6667, 0.3561], ["N", 0.8333, 1.0, 0.3561], ["N", 0.6667, 0.1667, 0.3561], ["N", 0.8333, 0.5, 0.3561], ["N", 0.0, 0.8333, 0.3561], ["N", 1.0, 0.3333, 0.3561], ["H", 0.3333, 1.0, 0.3348], ["H", 0.1667, 0.1667, 0.3348], ["H", 0.3333, 0.5, 0.3348], ["H", 0.5, 0.8333, 0.3348], ["H", 0.6667, 0.6667, 0.3348], ["H", 0.6667, 0.1667, 0.3348], ["H", 0.8333, 0.5, 0.3348], ["H", 0.0, 0.8333, 0.3348], ["H", 1.0, 0.3333, 0.3348], ["Ga", 0.0038, 0.5018, 0.9994], ["Ga", 0.167, 0.833, 0.9988], ["Ga", 0.0007, 0.0004, 0.0004], ["Ga", 0.1596, 0.3305, 0.9982], ["Ga", 0.3342, 0.6644, 0.0004], ["Ga", 0.3286, 0.1706, 0.9997], ["Ga", 0.4993, 0.5025, 0.0009], ["Ga", 0.6691, 0.8404, 0.9992], ["Ga", 0.4955, 0.9988, 0.0007], ["Ga", 0.6589, 0.3259, 0.9977], ["Ga", 0.833, 0.6664, 0.0059], ["Ga", 0.8335, 0.1686, 0.0021], ["N", 0.1695, 0.6677, 0.0138], ["N", 0.3311, 0.0044, 0.0132], ["N", 0.1639, 0.1689, 0.0141], ["N", 0.3296, 0.4959, 0.0128], ["N", 0.5012, 0.834, 0.0136], ["N", 0.5009, 0.3363, 0.0131], ["N", 0.6673, 0.6719, 0.0132], ["N", 0.8328, 0.0002, 0.0138], ["N", 0.6629, 0.1662, 0.0133], ["N", 0.828, 0.4953, 0.0118], ["N", 0.0005, 0.8316, 0.0137], ["N", 0.9993, 0.3342, 0.0145], ["Ga", 0.1673, 0.667, 0.054], ["Ga", 0.3328, 0.0009, 0.0539], ["Ga", 0.1667, 0.1679, 0.0542], ["Ga", 0.3314, 0.4986, 0.0539], ["Ga", 0.5002, 0.8336, 0.0542], ["Ga", 0.5001, 0.3331, 0.0539], ["Ga", 0.6655, 0.6678, 0.0548], ["Ga", 0.8333, 0.9998, 0.0543], ["Ga", 0.6658, 0.1666, 0.0542], ["Ga", 0.8326, 0.4972, 0.0541], ["Ga", 0.0022, 0.8348, 0.0548], ["Ga", 0.001, 0.3336, 0.0544], ["N", 0.0, 0.5, 0.0677], ["N", 0.1667, 0.8333, 0.0677], ["N", 0.0, 0.0, 0.0677], ["N", 0.1667, 0.3333, 0.0677], ["N", 0.3333, 0.6667, 0.0677], ["N", 0.3333, 0.1667, 0.0677], ["N", 0.5, 0.5, 0.0677], ["N", 0.6667, 0.8333, 0.0677], ["N", 0.5, 0.0, 0.0677], ["N", 0.6667, 0.3333, 0.0677], ["N", 0.8333, 0.6667, 0.0677], ["N", 0.8333, 0.1667, 0.0677], ["Ga", 0.0, 0.5, 0.1086], ["Ga", 0.1667, 0.8333, 0.1086], ["Ga", 0.0, 0.0, 0.1086], ["Ga", 0.1667, 0.3333, 0.1086], ["Ga", 0.3333, 0.6667, 0.1086], ["Ga", 0.3333, 0.1667, 0.1086], ["Ga", 0.5, 0.5, 0.1086], ["Ga", 0.6667, 0.8333, 0.1086], ["Ga", 0.5, 0.0, 0.1086], ["Ga", 0.6667, 0.3333, 0.1086], ["Ga", 0.8333, 0.6667, 0.1086], ["Ga", 0.8333, 0.1667, 0.1086], ["N", 0.1667, 0.6667, 0.122], ["N", 0.3333, 1.0, 0.122], ["N", 0.1667, 0.1667, 0.122], ["N", 0.3333, 0.5, 0.122], ["N", 0.5, 0.8333, 0.122], ["N", 0.5, 0.3333, 0.122], ["N", 0.6667, 0.6667, 0.122], ["N", 0.8333, 1.0, 0.122], ["N", 0.6667, 0.1667, 0.122], ["N", 0.8333, 0.5, 0.122], ["N", 0.0, 0.8333, 0.122], ["N", 1.0, 0.3333, 0.122], ["Ga", 0.1667, 0.6667, 0.1629], ["Ga", 0.3333, 1.0, 0.1629], ["Ga", 0.1667, 0.1667, 0.1629], ["Ga", 0.3333, 0.5, 0.1629], ["Ga", 0.5, 0.8333, 0.1629], ["Ga", 0.5, 0.3333, 0.1629], ["Ga", 0.6667, 0.6667, 0.1629], ["Ga", 0.8333, 1.0, 0.1629], ["Ga", 0.6667, 0.1667, 0.1629], ["Ga", 0.8333, 0.5, 0.1629], ["Ga", 0.0, 0.8333, 0.1629], ["Ga", 1.0, 0.3333, 0.1629], ["N", 0.0, 0.5, 0.1763], ["N", 0.1667, 0.8333, 0.1763], ["N", 0.0, 0.0, 0.1763], ["N", 0.1667, 0.3333, 0.1763], ["N", 0.3333, 0.6667, 0.1763], ["N", 0.3333, 0.1667, 0.1763], ["N", 0.5, 0.5, 0.1763], ["N", 0.6667, 0.8333, 0.1763], ["N", 0.5, 0.0, 0.1763], ["N", 0.6667, 0.3333, 0.1763], ["N", 0.8333, 0.6667, 0.1763], ["N", 0.8333, 0.1667, 0.1763], ["Ga", 0.0, 0.5, 0.2173], ["Ga", 0.1667, 0.8333, 0.2173], ["Ga", 0.0, 0.0, 0.2173], ["Ga", 0.1667, 0.3333, 0.2173], ["Ga", 0.3333, 0.6667, 0.2173], ["Ga", 0.3333, 0.1667, 0.2173], ["Ga", 0.5, 0.5, 0.2173], ["Ga", 0.6667, 0.8333, 0.2173], ["Ga", 0.5, 0.0, 0.2173], ["Ga", 0.6667, 0.3333, 0.2173], ["Ga", 0.8333, 0.6667, 0.2173], ["Ga", 0.8333, 0.1667, 0.2173], ["N", 0.1667, 0.6667, 0.2306], ["N", 0.3333, 1.0, 0.2306], ["N", 0.1667, 0.1667, 0.2306], ["N", 0.3333, 0.5, 0.2306], ["N", 0.5, 0.8333, 0.2306], ["N", 0.5, 0.3333, 0.2306], ["N", 0.6667, 0.6667, 0.2306], ["N", 0.8333, 1.0, 0.2306], ["N", 0.6667, 0.1667, 0.2306], ["N", 0.8333, 0.5, 0.2306], ["N", 0.0, 0.8333, 0.2306], ["N", 1.0, 0.3333, 0.2306], ["H", 0.3333, 1.0, 0.252], ["H", 0.1667, 0.1667, 0.252], ["H", 0.3333, 0.5, 0.252], ["H", 0.5, 0.8333, 0.252], ["H", 0.6667, 0.6667, 0.252], ["H", 0.6667, 0.1667, 0.252], ["H", 0.8333, 0.5, 0.252], ["H", 0.0, 0.8333, 0.252], ["H", 1.0, 0.3333, 0.252], ["O", 0.6104, 0.681, 0.718], ["Ga", 0.32, 0.8105, 0.9479], ["O", 0.0707, 0.9101, 0.7763], ["O", 0.8952, 0.3523, 0.9126], ["O", 0.2098, 0.3672, 0.8352], ["Ga", 0.0229, 0.0541, 0.779], ["Ga", 0.7037, 0.4883, 0.7751], ["O", 0.1741, 0.8154, 0.6225], ["Ga", 0.178, 0.1089, 0.6452], ["O", 0.8692, 0.4602, 0.7758], ["O", 0.0591, 0.9838, 0.8727], ["Ga", 0.7787, 0.0754, 0.7102], ["Sn", 0.8406, 0.3262, 0.6477], ["Ga", 0.6769, 0.2881, 0.7131], ["O", 0.1415, 0.1865, 0.7556], ["O", 0.3317, 0.2317, 0.8625], ["O", 0.6708, 0.0683, 0.9172], ["Ga", 0.1121, 0.9282, 0.8154], ["Ga", 0.7579, 0.5295, 0.8556], ["Ga", 0.3401, 0.0595, 0.7034], ["O", 0.3187, 0.2164, 0.9628], ["Ga", 0.6632, 0.5131, 0.6418], ["Ga", 0.4295, 0.6222, 0.6482], ["O", 0.6686, 0.1654, 0.8079], ["O", 0.9495, 0.1091, 0.9214], ["O", 0.6127, 0.058, 0.8628], ["O", 0.2135, 0.1726, 0.9103], ["O", 0.2281, 0.8813, 0.7197], ["O", 0.1225, 0.174, 0.6753], ["O", 0.3628, 0.0693, 0.7624], ["O", 0.5256, 0.1308, 0.7018], ["Ga", 0.4699, 0.1182, 0.7965], ["O", 0.4048, 0.44, 0.7363], ["O", 0.5434, 0.3064, 0.7803], ["Sn", 0.8184, 0.3622, 0.8156], ["O", 0.0771, 0.0879, 0.8158], ["O", 0.0291, 0.3889, 0.6675], ["O", 0.4795, 0.9799, 0.9621], ["O", 0.147, 0.7808, 0.8249], ["Ga", 0.3252, 0.9459, 0.6441], ["Ga", 0.2608, 0.229, 0.8263], ["Ga", 0.126, 0.6573, 0.6447], ["Ga", 0.2039, 0.8955, 0.7569], ["O", 0.2508, 0.0146, 0.6694], ["O", 0.0089, 0.4934, 0.9625], ["O", 0.8076, 0.3858, 0.6846], ["O", 0.748, 0.0988, 0.6734], ["Ga", 0.2561, 0.0658, 0.8845], ["O", 0.8615, 0.8323, 0.6762], ["O", 0.6751, 0.8455, 0.9589], ["Ga", 0.1179, 0.7272, 0.8621], ["Ga", 0.9713, 0.3353, 0.9448], ["O", 0.8323, 0.9365, 0.7748], ["O", 0.7396, 0.4908, 0.8175], ["Ga", 0.5221, 0.6765, 0.9432], ["O", 0.8158, 0.6721, 0.6248], ["O", 0.344, 0.6418, 0.8118], ["O", 0.5021, 0.3995, 0.9095], ["O", 0.6036, 0.2873, 0.9587], ["Ga", 0.4814, 0.3521, 0.9451], ["O", 0.8018, 0.1684, 0.6232], ["O", 0.5191, 0.5358, 0.6264], ["O", 0.2994, 0.6287, 0.6248], ["Ga", 0.5119, 0.7677, 0.7059], ["O", 0.7621, 0.361, 0.8599], ["O", 0.7075, 0.6607, 0.7752], ["Ga", 0.2873, 0.7631, 0.8059], ["Ga", 0.1844, 0.7152, 0.7022], ["O", 0.8252, 0.1699, 0.9639], ["O", 0.5143, 0.6737, 0.9057], ["O", 0.1842, 0.2928, 0.6266], ["O", 0.5246, 0.5264, 0.9623], ["Ga", 0.1259, 0.1514, 0.9441], ["O", 0.9334, 0.6722, 0.8707], ["O", 0.3479, 0.7918, 0.9118], ["Ga", 0.1758, 0.3532, 0.6632], ["O", 0.1229, 0.3095, 0.9595], ["O", 0.1771, 0.8216, 0.9617], ["O", 0.8175, 0.2456, 0.726], ["O", 0.458, 0.7881, 0.865], ["O", 0.4971, 0.9825, 0.6278], ["O", 0.0061, 0.9955, 0.9633], ["O", 0.9454, 0.2172, 0.8673], ["Ga", 0.6164, 0.7694, 0.8691], ["O", 0.9118, 0.8177, 0.8249], ["O", 0.671, 0.859, 0.8276], ["Sn", 0.3582, 0.2597, 0.7588], ["Ga", 0.5567, 0.125, 0.9367], ["Ga", 0.1105, 0.1671, 0.7152], ["Ga", 0.4421, 0.9398, 0.8848], ["Ga", 0.9713, 0.3873, 0.7053], ["O", 0.3482, 0.4903, 0.675], ["O", 0.2816, 0.7744, 0.6679], ["O", 0.0526, 0.5563, 0.7243], ["O", 0.6861, 0.3655, 0.6276], ["O", 0.6879, 0.649, 0.8605], ["O", 0.2472, 0.4441, 0.8899], ["O", 0.3351, 0.3501, 0.7941], ["Ga", 0.2537, 0.4627, 0.8012], ["Ga", 0.7628, 0.7963, 0.8035], ["O", 0.3297, 0.6695, 0.7182], ["O", 0.8896, 0.7311, 0.7272], ["O", 0.6529, 0.4224, 0.7327], ["O", 0.9866, 0.5045, 0.6246], ["O", 0.3698, 0.679, 0.9619], ["Ga", 0.6422, 0.9679, 0.6473], ["Ga", 0.5654, 0.5014, 0.7127], ["O", 0.5408, 0.7918, 0.6675], ["O", 0.2609, 0.9071, 0.8734], ["O", 0.6755, 0.5363, 0.6796], ["O", 0.3093, 0.0877, 0.8168], ["Ga", 0.2654, 0.4899, 0.7329], ["Ga", 0.0998, 0.4072, 0.8576], ["Ga", 0.8774, 0.6875, 0.69], ["O", 0.2933, 0.182, 0.7183], ["O", 0.1896, 0.7339, 0.7718], ["Ga", 0.8878, 0.8129, 0.8634], ["O", 0.16, 0.5929, 0.8709], ["O", 0.3226, 0.12, 0.6232], ["O", 0.7966, 0.9014, 0.8813], ["Ga", 0.3397, 0.3469, 0.8916], ["O", 0.7063, 0.8707, 0.6242], ["O", 0.1187, 0.3449, 0.7138], ["Ga", 0.9657, 0.0751, 0.8843], ["Ga", 0.7817, 0.0188, 0.9401], ["Ga", 0.0535, 0.5496, 0.7634], ["O", 0.0125, 0.9882, 0.6243], ["Sn", 0.7747, 0.2179, 0.8846], ["Ga", 0.8502, 0.8462, 0.64], ["O", 0.0112, 0.4274, 0.8247], ["Ga", 0.608, 0.9856, 0.8264], ["Sn", 0.7867, 0.8282, 0.7375], ["O", 0.0212, 0.6631, 0.6768], ["O", 0.9184, 0.0325, 0.7202], ["Ga", 0.3328, 0.6406, 0.8899], ["O", 0.4473, 0.9378, 0.8063], ["O", 0.646, 0.9152, 0.727], ["O", 0.4417, 0.0893, 0.9062], ["O", 0.1687, 0.4694, 0.7673]]}, "definitions": "The barrier for holes is the channel's valence edge less the insulator's, and that for electrons is the insulator's conduction edge less the channel's. By our own rule, the glass's valence edge passes over one filled level for every 20 anions, which in oxides usually puts it 0.2 to 0.7 eV under the highest, and with nitrogen can put it further. Its conduction edge passes over up to as many empty levels that are spread over fewer than ten atoms.", "run_times": ["r²SCAN and HSE06 on the channel's crystal (4 atoms): 11 s on 16 vCPUs (Intel Xeon).", "melt, quench and vibrations of the glass with PET-MAD, 6 runs (125 atoms): 1,411 to 2,891 s each on 4 vCPUs (AMD EPYC, Intel Xeon).", "r²SCAN relaxation of the glass in the DFT code, 6 runs (125 atoms): 175 to 700 s each on 16 vCPUs (Intel Xeon).", "levels of the glass in the DFT code, once with HSE06 and twice with dielectric-dependent PBE0, 6 runs (125 atoms): 685 to 1,066 s each on 16 vCPUs (Intel Xeon).", "melt and quench of the insulator on the channel with PET-MAD, 10 runs (307 atoms): 1,466 to 2,590 s each on 16 vCPUs (AMD EPYC).", "r²SCAN relaxation of the stack in the DFT code, 10 runs (397 atoms): 302 to 937 s each on 16 vCPUs (AMD EPYC, Intel Xeon)."]}